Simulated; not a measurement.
{"series": "A molecule parts over two of the surface's atoms (the proton's relay: none; the surface: fluorinated bixbyite In₂O₃(111), with 3.4 bridging F per nm²; the site: 1; the cation's halogens: F₂; the atoms to which its halves are drawn: In and O)", "what_changes": "the etchant", "about": "These values are gathered from the members' own records, and the series may have further members that aren't given here. A pair of members is compared in the methods that have both. The methods disagree on it if two put it in opposite orders, each by more than any stated margin, and it's otherwise too close to tell if one is within that margin. Signs are counted likewise. A percentage is null where the mean size is within the margin. Agreement between methods doesn't show that they're right.", "quantities": [{"quantity": "the reaction energy, in eV", "methods_and_checks": ["Plane-wave PAW DFT on slabs in VASP 6.6.1, with no zero-point terms. A learned potential proposed the structures, r²SCAN+rVV10 converged them, and any other method is a single point on those. This sort of step hasn't been checked against measurements. Where 17 saddles from the same search were set against experiments, mostly for small molecules on silicon and metals, r²SCAN+rVV10's energy from the gas was off by 0.38 eV on average (70% of their mean size), and too low in 16. These checks, and any counts of repeated searches, are from calculations in our DFT code, another code. The quickest 26 of 28 steps that were searched afresh in both codes had the same sort of outcome, though in one a search found only a part of the path. Their r²SCAN+rVV10 barriers and other energies differed by a mean 0.018 eV (under 2%), and by at most 0.05 eV but for two reaction energies (0.13 and 0.28 eV), whose searches probably found different products. The other 2 weren't compared. RPBE has no dispersion term, so can put a state that dispersion binds, as it does a large adsorbed molecule, far too high. The methods' agreement is therefore also counted without it."], "members": [{"member": "HCl", "note": "Its path ends as *InF₂–Cl + H (on 1 O).", "r²SCAN+rVV10": -1.4, "HSE06-D3(BJ)": -1.43, "rev-vdW-DF2": -1.14, "RPBE": -0.62}, {"member": "HF", "note": "Its path ends as *InF₂–F + H (on 1 O).", "r²SCAN+rVV10": -1.12, "HSE06-D3(BJ)": -1.02, "rev-vdW-DF2": -0.86, "RPBE": -0.44}], "agreement": {"margin": 0.03, "all methods but RPBE": {"on_each_member's_sign": {"agree": 2, "disagree": 0}, "on_each_pair's_order": {"agree": 1, "disagree": 0}}, "all methods": {"on_each_member's_sign": {"agree": 2, "disagree": 0}, "on_each_pair's_order": {"agree": 1, "disagree": 0}}, "HSE06-D3(BJ) against r²SCAN+rVV10": {"on_each_member's_sign": {"agree": 2, "disagree": 0}, "on_each_pair's_order": {"agree": 1, "disagree": 0}, "mean_difference": 0.035, "mean_absolute_difference_as_percent_of_the_mean_size": 5.2, "mean_absolute_difference_in_changes_between_members_as_percent_of_their_mean_size": 46.4}, "rev-vdW-DF2 against r²SCAN+rVV10": {"on_each_member's_sign": {"agree": 2, "disagree": 0}, "on_each_pair's_order": {"agree": 1, "disagree": 0}, "mean_difference": 0.26, "mean_absolute_difference_as_percent_of_the_mean_size": 20.6, "mean_absolute_difference_in_changes_between_members_as_percent_of_their_mean_size": 0.0}, "RPBE against r²SCAN+rVV10": {"on_each_member's_sign": {"agree": 2, "disagree": 0}, "on_each_pair's_order": {"agree": 1, "disagree": 0}, "mean_difference": 0.73, "mean_absolute_difference_as_percent_of_the_mean_size": 57.9, "mean_absolute_difference_in_changes_between_members_as_percent_of_their_mean_size": 35.7}}}]}